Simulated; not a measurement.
{"formula": "Pb2CdO2BrCl", "space_group": "Cm", "property": "band gap", "method": {"name": "HSE06, without phonons or spin–orbit coupling, but for the values that name the coupling", "program": "dft", "known_error": "In our tests on 150 semiconductors to which it gave 1 to 4 eV, HSE06 missed the measured gap by 0.3 eV on average, and was up to about 1 eV too narrow in ionic ones."}, "notes": ["HSE06's band edges were sought on its k-mesh, at points where the ground state's bands lie at or near their edges, and where its own levels pointed to a narrower gap. So a place that symmetry doesn't fix is usually taken from those bands, and is only rough.", "The change that spin–orbit coupling makes to the gap is from HSE06 made self-consistent with it.", "In our tests on five halides of Tl or Pb, HSE06's gap with the coupling was 0.4 to 1.0 eV narrower than the measured one.", "Coordinates of k are in the reciprocal axes of the conventional cell."], "structure": {"cell": {"a": 12.331, "b": 3.843, "c": 7.852, "beta": 123.59}, "sites": [["Pb", "2a", 0, 0, 0], ["Pb", "2a", 0.3681, 0, 0.53], ["Cd", "2a", 0.1816, 0, 0.7551], ["O", "2a", 0.3782, 0, 0.8304], ["O", "2a", 0.9896, 0, 0.6967], ["Br", "2a", 0.7569, 0, 0.0743], ["Cl", "2a", 0.617, 0, 0.4683]], "relaxed_in": "r²SCAN+rVV10", "starting_structure": "a calculated one from the Open Quantum Materials Database"}, "values": {"band_gap_eV": 3.19, "gap_type": "indirect", "valence_top_at": "zone-boundary point k = (1, 0, 0)", "conduction_bottom_at": "near k = (1.06, 0, −0.38)", "least_direct_gap_eV": 3.39, "least_direct_gap_at": "near k = (1.05, 0, −0.29)", "band_gap_with_spin_orbit_eV": 3.04, "least_direct_gap_with_spin_orbit_eV": 3.2}, "ground_state": {"method": "r²SCAN+rVV10", "program": "dft", "energy_above_hull_meV_per_atom": 2, "band_gap_eV": 2.61, "band_gap_with_spin_orbit_eV": 2.46, "magnetic_order": "none"}, "run_times": {"this_property": ["HSE06 single point with band energies, 2 runs (7 atoms): 9 s (30 k-points, bands at 3 k-points) and 26 s (72 k-points, bands at 4 k-points) on 16 vCPUs.", "HSE06+SOC single point with band energies (7 atoms, 30 k-points, bands at 3 k-points): 45 s on 16 vCPUs (AMD EPYC).", "Together these used 21 vCPU-minutes."]}}